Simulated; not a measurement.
{"formula": "ZrWCr", "space_group": "Imma", "property": "magnetic moments under pressure", "method": {"name": "r²SCAN, from cells of slightly less and more volume with the shape and atoms relaxed, at 0 K", "program": "dft", "known_error": "In our tests of r²SCAN on three strongly magnetic metals, the net moment's fall with pressure was within 12% of the measured one in two of them, but three times too small in YFe₂, and in 29 crystals whose d ln m/d ln V was 1 or more, another meta-GGA found no magnetic order in half, and typically differed by a factor of two in the rest."}, "notes": ["r²SCAN can give V, Cr or Mn moments that are too large, or that the real metal lacks, and may then make it far too soft. In one test, on ten metals in which a third or more of the atoms were of those elements and had at least 1 μB, three bulk moduli were 24 to 43% below the measured ones, and the rest within 18%.", "The values leave out spin–orbit coupling.", "The remaining notes are on the crystal's structure and ground state.", "r²SCAN puts the magnetic metals Cr, Fe and Co too low in energy beside many of their compounds, so one that has been made can seem unstable, most of all where that element is among its competing phases.", "r²SCAN can give a metal moments that are too large, or that the real one lacks, and can choose the wrong order."], "values": {"log_moment_slope_with_log_volume": 5.13, "hydrostatic_bulk_modulus_GPa": 152}, "structure": {"cell": {"a": 5.202, "b": 5.261, "c": 7.511}, "sites": [["Zr", "4e", 0, 0.25, 0.6248], ["W", "4a", 0, 0, 0], ["Cr", "4c", 0.25, 0.25, 0.25]], "relaxed_in": "r²SCAN", "starting_structure": "a calculated one from the Materials Project"}, "ground_state": {"method": "r²SCAN", "program": "dft", "energy_above_hull_meV_per_atom": 93, "magnetic_order": "antiferromagnetic"}, "notes_on_the_results": {"notes": ["With 2% less and more volume (steps of 0.02 in ln V), and the shape and atoms relaxed, in the same magnetic order, the pressure changes by +3.18 and −2.89 GPa, which is a bulk modulus of 152 GPa. Each 1% of volume changes a by 0.37%, b by 0.13% and c by 0.50%.", "The integral of the spin density's size, which is 0.80 μB per atom, changes by −10.72% when squeezed and by +9.81% when stretched, so d ln m/d ln V is 5.13."]}, "run_times": {"this_property": ["r²SCAN relaxation in a fixed cell, 6 runs (12 atoms, 420 k-points, spin-polarised): from 39 s (2 steps) to 64 s (3 steps) on 16 vCPUs (Intel Xeon), summing to 5.2 min."]}}